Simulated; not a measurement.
{"formula": "MnBr2·4H2O", "space_group": "P2_1/c", "property": "electric field gradients and quadrupole couplings", "method": {"name": "r²SCAN+U+rVV10 (U = 1.7 eV on Mn)", "program": "dft", "known_error": "In our tests on 74 crystals, none a known magnet or with a U, 83 quadrupole couplings lay typically 10% from the measured ones, but small ones can be far off, and in four salts with nearly degenerate d orbitals Fe's Mössbauer splittings were mostly 1.6 to 3 times too large."}, "notes": ["The gradients are for atoms at rest. Vzz is the tensor's principal value of largest size. A coupling is the size of eQVzz/h, for the isotope's tabulated quadrupole moment Q (Stone, IAEA, INDC(NDS)-0833, 2021). A site's number counts its element's sites in the structure's order.", "The gradients are those of the magnetic state, whose order, uneven filling of the orbitals or slight distortion can give a site a gradient or an asymmetry that the structure's symmetry forbids. Where it makes a site's atoms differ, the largest is given. An NQR line leaves out the hyperfine field of that order, which would split it.", "Our tests had no ²H. Where water or a CH₃, NH₃ or NH₄ group turns, a measured coupling is an average, and can be far smaller.", "The remaining notes are on the crystal's structure and ground state.", "In our tests on oxides of divalent Mn or Ni, the gap in r²SCAN with a U was mostly too narrow, by up to 1.8 eV.", "r²SCAN+U+rVV10 can choose the wrong magnetic order, or give one to a crystal that really has none."], "caution": "Some of these results are doubtful; see the notes after them.", "structure": {"cell": {"a": 6.191, "b": 9.552, "c": 12.159, "beta": 110.38}, "sites": [["Mn", "4e", 0.2524, 0.1602, 0.2384], ["O", "4e", 0.0414, 0.6134, 0.1994], ["O", "4e", 0.1681, 0.5326, 0.6402], ["O", "4e", 0.4769, 0.7235, 0.3309], ["O", "4e", 0.4875, 0.0211, 0.3666], ["H", "4e", 0.0089, 0.6495, 0.1195], ["H", "4e", 0.0134, 0.5696, 0.6024], ["H", "4e", 0.0617, 0.513, 0.1906], ["H", "4e", 0.2714, 0.5786, 0.6068], ["H", "4e", 0.3209, 0.6878, 0.2888], ["H", "4e", 0.3795, 0.5463, 0.0658], ["H", "4e", 0.4881, 0.1956, 0.087], ["H", "4e", 0.4904, 0.5798, 0.8539], ["Br", "4e", 0.0363, 0.6902, 0.9375], ["Br", "4e", 0.3549, 0.1349, 0.8923]], "relaxed_in": "r²SCAN+U+rVV10 (U = 1.7 eV on Mn)", "starting_structure": "a calculated one from the Materials Project"}, "values": {"sites": {"Mn": {"Vzz_1e21_V_per_m2": 0.68, "asymmetry": 0.81, "isotope": "55Mn", "quadrupole_coupling_size_MHz": 5.46, "highest_NQR_line_MHz": 1.49}, "O1": {"Vzz_1e21_V_per_m2": -12.6, "asymmetry": 0.81, "isotope": "17O", "quadrupole_coupling_size_MHz": 7.82, "highest_NQR_line_MHz": 2.13}, "O2": {"Vzz_1e21_V_per_m2": -15.3, "asymmetry": 0.68, "isotope": "17O", "quadrupole_coupling_size_MHz": 9.45, "highest_NQR_line_MHz": 2.64}, "O3": {"Vzz_1e21_V_per_m2": -12.6, "asymmetry": 0.8, "isotope": "17O", "quadrupole_coupling_size_MHz": 7.78, "highest_NQR_line_MHz": 2.13}, "O4": {"Vzz_1e21_V_per_m2": -15.4, "asymmetry": 0.68, "isotope": "17O", "quadrupole_coupling_size_MHz": 9.53, "highest_NQR_line_MHz": 2.66}, "H1": {"Vzz_1e21_V_per_m2": 3.5, "asymmetry": 0.11, "isotope": "2H", "quadrupole_coupling_size_MHz": 0.242, "highest_NQR_line_MHz": 0.188}, "H2": {"Vzz_1e21_V_per_m2": 3.85, "asymmetry": 0.12, "isotope": "2H", "quadrupole_coupling_size_MHz": 0.266, "highest_NQR_line_MHz": 0.208}, "H3": {"Vzz_1e21_V_per_m2": 3.68, "asymmetry": 0.1, "isotope": "2H", "quadrupole_coupling_size_MHz": 0.254, "highest_NQR_line_MHz": 0.197}, "H4": {"Vzz_1e21_V_per_m2": 3.8, "asymmetry": 0.12, "isotope": "2H", "quadrupole_coupling_size_MHz": 0.263, "highest_NQR_line_MHz": 0.205}, "H5": {"Vzz_1e21_V_per_m2": 3.35, "asymmetry": 0.12, "isotope": "2H", "quadrupole_coupling_size_MHz": 0.232, "highest_NQR_line_MHz": 0.181}, "H6": {"Vzz_1e21_V_per_m2": 4.02, "asymmetry": 0.12, "isotope": "2H", "quadrupole_coupling_size_MHz": 0.278, "highest_NQR_line_MHz": 0.217}, "H7": {"Vzz_1e21_V_per_m2": 3.54, "asymmetry": 0.1, "isotope": "2H", "quadrupole_coupling_size_MHz": 0.244, "highest_NQR_line_MHz": 0.19}, "H8": {"Vzz_1e21_V_per_m2": 3.57, "asymmetry": 0.14, "isotope": "2H", "quadrupole_coupling_size_MHz": 0.246, "highest_NQR_line_MHz": 0.194}, "Br1": {"Vzz_1e21_V_per_m2": 11.2, "asymmetry": 0.44, "Vzz_axis": "at 44° to the line to its nearest atom, an H", "isotope": "79Br", "quadrupole_coupling_size_MHz": 83.5, "highest_NQR_line_MHz": 43.1}, "Br2": {"Vzz_1e21_V_per_m2": 7.62, "asymmetry": 0.61, "Vzz_axis": "at 53° to the line to its nearest atom, an H", "isotope": "79Br", "quadrupole_coupling_size_MHz": 56.9, "highest_NQR_line_MHz": 30.1}}}, "ground_state": {"method": "r²SCAN+U+rVV10", "program": "dft", "energy_above_hull_meV_per_atom": 0, "magnetic_order": "antiferromagnetic", "kind_of_order_is_decided_in_this_method": false}, "notes_on_the_results": {"notes": ["By Löwdin's projections, Br1's p orbital along the axis of Vzz holds 1.83 electrons, and the two across it 1.92 each on average; Br2's p orbital along the axis of Vzz holds 1.84 electrons, and the two across it 1.89 each on average. These counts move charge from anions to cations, so they compare only between sites with like neighbours, and to about 0.03 electron. In our tests an imbalance of under 0.2 electron followed the gradient poorly.", "Where the asymmetry is near 1, Vzz's sign and axis say little.", "The remaining notes are on the crystal's structure and ground state.", "The magnetic order is undecided, since the lowest states are too close to rank with confidence.", "The gap depends on the order: in r²SCAN+U+rVV10 and on the same k-points, another state, with a net moment of 2.5 μB per formula unit, has a gap that is 0.22 eV narrower."]}, "run_times": {"this_property": ["r²SCAN+U+rVV10 single point with electric field gradients (60 atoms, 60 k-points, spin-polarised): 80 s on 16 vCPUs (AMD EPYC).", "r²SCAN+U+rVV10 single point (60 atoms, 60 k-points, spin-polarised): 1.9 min on 16 vCPUs (AMD EPYC).", "Together these used 52 vCPU-minutes."]}}